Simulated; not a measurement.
{"formula": "Hf12InAl3", "space_group": "P4/mmm", "property": "Bader charges", "method": {"name": "r²SCAN, with Bader's analysis of the density", "program": "our DFT code", "known_error": "In our tests on over 100 crystals, our DFT code's and VASP's mean charges of an element differed by 0.01 e in the median, and by about 0.3 e at most, in perchlorates, where our DFT code's match a calculation with all the electrons."}, "notes": ["Sites are numbered by element in the order of the structure's list, and are given only where an element's atoms differ by 0.05 e or more.", "A Bader charge is not an oxidation state: in a salt it's usually smaller, and in an alloy it also counts how the atoms share the space.", "Our own script averages the atoms' charges, and gives any maximum of the density on a bond between two like atoms of a non-metal or metalloid to those atoms.", "Electrons between the atoms, as in an electride, count as an atom's unless the density has a maximum there.", "The values leave out spin–orbit coupling."], "structure": {"cell": {"a": 4.345, "c": 17.361}, "sites": [["Hf", "1a", 0, 0, 0], ["Hf", "1b", 0, 0, 0.5], ["Hf", "2g", 0, 0, 0.2525], ["Hf", "4i", 0, 0.5, 0.1296], ["Hf", "4i", 0, 0.5, 0.3762], ["In", "1c", 0.5, 0.5, 0], ["Al", "1d", 0.5, 0.5, 0.5], ["Al", "2h", 0.5, 0.5, 0.2521]], "relaxed_in": "r²SCAN", "starting_structure": "a calculated one from the Alexandria database"}, "values": {"mean_charges_e": {"Hf": 0.34, "In": -1.29, "Al": -0.93}, "charges_of_unlike_sites_e": {"Hf1": 0.48, "Hf2": 0.3, "Hf3": 0.3, "Hf4": 0.36, "Hf5": 0.32}, "mean_basin_volumes_Å3": {"Hf": 19.8, "In": 25.9, "Al": 21.5}}, "ground_state": {"method": "r²SCAN", "program": "our DFT code", "energy_above_hull_meV_per_atom": 12, "magnetic_order": "none"}, "run_times": {"this_property": ["Our DFT code, r²SCAN single point with Bader charges (16 atoms, 676 k-points): 29 s on 16 vCPUs (AMD EPYC)."]}}